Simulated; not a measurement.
{"formula": "NiTiTaO6", "space_group": "P4_2nm", "property": "dielectric response", "method": {"name": "r²SCAN+U (U = 2.4 eV on Ni and 1.4 eV on Ti) finite displacements for the vibrations and the Born charges, by forces and Berry phases, and HSE06 perturbation theory for the electronic permittivity, at 0 K, in its magnetic order and averaged over that order's domains", "program": "dft", "known_error": "In our tests of this method on magnetic insulators in which HSE06 gave a value, most of them with a U, the electronic permittivity was typically 5% from the measured one (12 crystals, whose mean errors reached 10%), and the static one typically 7% (15, many measured at room temperature, whose mean errors reached 21%)."}, "notes": ["Perturbation theory here doesn't take r²SCAN with spin, so the electronic permittivity is HSE06's, on the same structure.", "The indices and the reflectance, at normal incidence, hold well below the gap and above the vibrations, and the polarisability is by Clausius and Mossotti's relation. A single permittivity is a mean over directions, and the single index and the reflectance follow from the mean electronic permittivity. The principal indices are listed lowest first, and the birefringence is their spread.", "Tensors have x along a and y in the plane of a and b, and a Born tensor is that of the atom at its site's listed position, with a row for each direction of the field. An element's sites are numbered in the structure's order.", "The listed frequencies are harmonic, at Γ and transverse, with each degenerate set given once. Stability away from Γ wasn't calculated.", "The static permittivity is for a cell that keeps its shape, so it leaves out any part from a piezoelectric strain.", "The values leave out spin–orbit coupling.", "The remaining notes are on the crystal's structure and ground state.", "In our tests on oxides, the gap in r²SCAN with a U missed measured ones by 0.5 eV on average, and was about as often too wide as too narrow.", "r²SCAN+U can choose the wrong magnetic order, or give one to a crystal that really has none."], "caution": "Some of these results are doubtful; see the notes after them.", "structure": {"cell": {"a": 4.649, "c": 8.836}, "sites": [["Ni", "2a", 0, 0, 0], ["Ti", "2a", 0, 0, 0.3337], ["Ta", "2a", 0, 0, 0.665], ["O", "4c", 0.1916, 0.1916, 0.4976], ["O", "4c", 0.1923, 0.1923, 0.1641], ["O", "4c", 0.195, 0.195, 0.8359]], "relaxed_in": "r²SCAN+U (U = 2.4 eV on Ni and 1.4 eV on Ti)", "starting_structure": "a calculated one from the Alexandria database"}, "values": {"static_permittivity": 30.9, "electronic_permittivity": 6.16, "ionic_permittivity": 24.7, "refractive_index": 2.48, "principal_refractive_indices": [2.35, 2.35, 2.723], "birefringence": 0.373, "reflectance_below_the_gap": 0.181, "electronic_polarisability_Å3_per_formula_unit": 14.4, "static_permittivity_tensor": [[26.7, 0, 0], [0, 26.7, 0], [0, 0, 39.2]], "electronic_permittivity_tensor": [[5.52, 0, 0], [0, 5.52, 0], [0, 0, 7.42]], "born_charges_e": [{"site": "Ni", "mean": 2.63, "tensor": [[2.36, -0.52, 0], [-0.52, 2.36, 0], [0, 0, 3.16]]}, {"site": "Ti", "mean": 6.14, "tensor": [[5.44, -1.47, 0], [-1.47, 5.44, 0], [0, 0, 7.54]]}, {"site": "Ta", "mean": 7.41, "tensor": [[6.64, -1.83, 0], [-1.83, 6.64, 0], [0, 0, 8.96]]}, {"site": "O1", "mean": -2.75, "tensor": [[-2.12, -0.87, 0.06], [-0.87, -2.12, 0.06], [0.07, 0.07, -4.0]]}, {"site": "O2", "mean": -2.72, "tensor": [[-2.67, -1.5, 0.15], [-1.5, -2.67, 0.15], [0.24, 0.24, -2.82]]}, {"site": "O3", "mean": -2.62, "tensor": [[-2.43, -1.28, -0.22], [-1.28, -2.43, -0.22], [-0.33, -0.33, -3.01]]}], "infrared_active_frequencies_cm-1": [31, 162, 174, 202, 249, 252, 288, 320, 328, 354, 372, 398, 417, 477, 503, 518, 546, 558, 617, 619, 708, 798], "permittivity_that_each_adds": [0.03, 1.19, 0.0, 3.75, 4.76, 6.24, 1.39, 0.51, 0.45, 0.02, 3.19, 1.13, 0.08, 0.11, 0.01, 0.01, 0.0, 1.83, 0.01, 0.0, 0.01, 0.0], "other_optical_frequencies_cm-1": [134, 141, 169, 265, 280, 344, 351, 364, 413, 464, 524, 603, 674, 715, 823], "highest_polar_longitudinal_frequency_cm-1": 798}, "ground_state": {"method": "r²SCAN+U", "program": "dft", "energy_above_hull_meV_per_atom": 75, "magnetic_order": "antiferromagnetic"}, "notes_on_the_results": {"notes": ["Of the 24.7 that the ions add to the mean permittivity, 6.24 comes from the vibration at 252 cm⁻¹ (kinetic energy 41% Ta, 37% O and 21% Ni), 4.76 from that at 249 cm⁻¹ (60% Ti, 27% O and 11% Ni) and 3.75 from that at 202 cm⁻¹ (66% O, 19% Ta and 14% Ni). The lowest vibration that adds 0.1 or more is at 162 cm⁻¹ (34% O, 30% Ta, 19% Ti and 17% Ni), and adds 1.19. The polar vibrations' mean frequency, weighted by what each adds and taken over inverse squares, is 256 cm⁻¹. That leaves out those under 162 cm⁻¹, which together add only 0.03.", "The lowest optical vibration's kinetic energy is 77% Ta and 22% Ti, and the highest one's 97% O.", "Where the gap without exact exchange is narrow or closed, as it is here, HSE06's electronic permittivity can be far off.", "A comparison in PBEsol, with a U of 6.2 eV on Ni, on the crystal relaxed again, gave no result. In PBEsol+U the crystal has no gap, so it screens a steady field completely. That relaxation, and any run in PBEsol with phonons or Berry phases, count in this record's times, but not in its values."]}, "run_times": {"this_property": ["r²SCAN+U finite-difference Γ-point phonons with their ground state (36 atoms, 108 k-points, spin-polarised): 1.9 h on 16 vCPUs (Intel Xeon).", "r²SCAN+U single point with Berry-phase polarisation, 55 runs (36 atoms, 160 k-points, spin-polarised): 85 s to 5.8 min each on 16 vCPUs, summing to 2.8 h.", "HSE06 single point (36 atoms, 24 k-points, spin-polarised): 71 min on 16 vCPUs (Intel Xeon).", "HSE06 DFPT permittivity and Born charges with their ground state (36 atoms, 24 k-points, further k-points of its own for the field's response, spin-polarised): 49 min on 32 vCPUs (Intel Xeon).", "PBEsol+U single point, 2 runs (36 atoms, 24 k-points, spin-polarised): 43 to 48 s each on 4 vCPUs (Intel Xeon).", "PBEsol+U single point (36 atoms, 224 k-points, spin-polarised): 47 s on 16 vCPUs (AMD EPYC).", "PBEsol+U search for the lowest filling of the orbitals (36 atoms, 8 k-points, spin-polarised, light settings): 67 s on 4 vCPUs (Intel Xeon).", "PBEsol+U relaxation, 2 runs (36 atoms, spin-polarised): 32 s (108 k-points, 2 steps) and 1.8 min (60 k-points, 6 steps) on 16 vCPUs (AMD EPYC).", "PBEsol+U single point with band energies, 2 runs (36 atoms, 224 k-points, spin-polarised): 57 s (bands at 20 k-points) and 4.0 min (bands at 189 k-points) on 16 vCPUs.", "Together these used 123 vCPU-hours."]}}